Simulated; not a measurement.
{"formula": "YSc2MgPt4", "space_group": "R-3m", "property": "optical response and colour of a metal", "method": {"name": "r²SCAN", "program": "dft", "known_error": "In our tests on 21 metals, its reflectance near 633 nm missed the measured one by 4 percentage points in the median, but by 19 to 28 in copper, TiN and AuAl₂, and in an earlier test by 38 in VN."}, "notes": ["The spectrum is that of independent particles, without local fields or spin–orbit coupling. The free electrons' damping isn't calculated, but taken as 0.1 eV. The transitions between bands are smeared by 0.1 eV, and their lifetimes, which would smooth peaks and dips, are left out.", "A reflectance is a flat surface's at normal incidence, and the colour is that of its mirror reflection in daylight. They and ε are means over polarisations. The film is free-standing and has that mean ε, and the sunlight is AM1.5G. The sphere is far smaller than the wavelength, and a value for a range is a mean over photon energy.", "The lowest plasmon is taken as the first energy at which ε₁ rises through zero with an ε₂ under 2, or under 5 if that zero is sharp. The strongest peak of energy loss can lie far higher. Over 8 eV ε₁ often grazes zero, so the plasmon can be many eV wide, and another zero could have counted. Its energy hasn't been tested against measurement."], "structure": {"cell": {"a": 4.596, "c": 23.973}, "sites": [["Y", "3a", 0, 0, 0], ["Sc", "6c", 0, 0, 0.2426], ["Mg", "3b", 0, 0, 0.5], ["Pt", "6c", 0, 0, 0.1256], ["Pt", "6c", 0, 0, 0.3885]], "relaxed_in": "r²SCAN", "starting_structure": "a calculated one from the Alexandria database"}, "values": {"unscreened_plasma_energy_of_free_electrons_eV": 5.19, "least_unscreened_plasma_energy_over_polarisations_eV": 4.98, "polarisation_of_plasmon_and_onset": "none, as they are those of the mean ε", "lowest_plasmon_eV": 11.98, "interband_onset_eV": null, "reflectance_percent": {"450 nm": 43, "550 nm": 57, "633 nm": 62, "650 nm": 64}, "permittivity_at_633_nm": {"ε1": -7.8, "ε2": 11}, "interband_ε2": {"0.5 eV": 93, "0.75 eV": 53, "1 eV": 41, "1.25 eV": 22, "1.5 eV": 16, "2 eV": 11, "3 eV": 6.7, "5 eV": 11}, "plasmonic_quality_−ε1/ε2_at_633_nm": 0.7, "colour_CIELAB": {"L*": 80, "a*": 0, "b*": 13, "C*": 13}, "sunlight_absorbed_by_an_opaque_piece_percent": 33, "daylight_through_a_10_nm_film_percent": 38, "width_of_hyperbolic_range_eV": 0.0, "absorption_of_a_small_sphere_in_water_um2_per_um3": {"400 to 700 nm": 29, "700 to 1350 nm": 4.3}, "mean_interband_ε2_from_800_to_2500_nm": 41}, "ground_state": {"method": "r²SCAN", "program": "dft", "energy_above_hull_meV_per_atom": 57, "magnetic_order": "none"}, "notes_on_the_results": {"notes": ["The free electrons' plasma energy is 5.19 eV (5.3 across c and 5.0 along c). The mean ε₁ first rises through zero at 3.04 eV, but with an ε₂ of 6.7 that is too damped to count as a plasmon. The lowest zero that is sharp, or has little loss, is the plasmon at 11.98 eV.", "Up to 8 eV, the mean ε₂ of the transitions between bands has a local peak of 12 at 5.2 eV. It is already over 1 at 0.3 eV, the lowest energy that is looked at, so no onset is given. A clear window, in which it stays under 1 just above the plasmon, is looked for only where the plasmon lies under 5 eV.", "At 633 nm, depending on the polarisation, it reflects 61% across c and 65% along c, a contrast of 4 points.", "Between 0.5 and 5 eV, a small sphere of it in water absorbs with its most prominent peak at 2.76 eV, where its cross-section for each volume is 42 μm² per μm³ and ε is −2.9 + 6.5i for the polarisation that absorbs most. The sphere's plasmon needs ε₁ near −3.5 and a small ε₂.", "From 2.95 eV to 3.18 eV, ε₁ is negative for one polarisation and positive for another. But to count as hyperbolic it has to be larger in size than ε₂ in both, and no such range is 0.05 eV wide. Within that stretch it comes nearest at 3.08 eV, where ε is 0.61 + 6.8i across c and −0.63 + 6.4i along c."]}, "run_times": {"this_property": ["r²SCAN single point with independent-particle optics (8 atoms, 500 k-points, 138 bands, k·p interpolation between the k-points): 93 s on 4 vCPUs (AMD EPYC)."]}}